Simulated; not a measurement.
{"formula": "NH5FeP3O10", "space_group": "C2/c", "property": "band gap", "method": {"name": "HSE06, without phonons or spin–orbit coupling", "program": "dft", "known_error": "In our tests on 44 magnetic insulators of 3d metals, HSE06 missed the measured gap, mostly an edge of absorption, by 0.7 eV on average, and was usually too wide."}, "notes": ["Excitations within a partly filled d shell can absorb light far below this gap.", "Coordinates of k are in the reciprocal axes of the conventional cell.", "The remaining notes are on the crystal's structure and ground state.", "r²SCAN+U can choose the wrong magnetic order, or give one to a crystal that really has none."], "structure": {"cell": {"a": 12.204, "b": 8.275, "c": 9.579, "beta": 113.39}, "sites": [["N", "4e", 0, 0.5508, 0.25], ["H", "4c", 0.25, 0.25, 0], ["H", "8f", 0.0092, 0.4771, 0.3392], ["H", "8f", 0.0754, 0.3778, 0.78], ["Fe", "4d", 0.25, 0.25, 0.5], ["P", "4e", 0, 0.1183, 0.25], ["P", "8f", 0.2125, 0.0728, 0.7934], ["O", "8f", 0.0736, 0.2139, 0.3887], ["O", "8f", 0.0812, 0.004, 0.1995], ["O", "8f", 0.1877, 0.2221, 0.8704], ["O", "8f", 0.2121, 0.4474, 0.5945], ["O", "8f", 0.2402, 0.3877, 0.3252]], "relaxed_in": "r²SCAN+U (U = 2.5 eV on Fe)", "starting_structure": "a calculated one from the Materials Project"}, "values": {"band_gap_eV": 4.18, "gap_type": "indirect, but nearly direct", "valence_top_at": "zone-boundary point k = (1, 0, 0)", "conduction_bottom_at": "zone-boundary point k = (0.5, 0.5, 0)", "least_direct_gap_eV": 4.2, "least_direct_gap_at": "zone-boundary point k = (1, 0, 0)", "sizes_of_the_largest_moments_within_atomic_spheres_μB": {"Fe": 4.13}}, "ground_state": {"method": "r²SCAN+U", "program": "dft", "energy_above_hull_meV_per_atom": 0, "band_gap_eV": 3.01, "magnetic_order": "antiferromagnetic"}, "run_times": {"this_property": ["HSE06 single point with band energies (40 atoms, 12 k-points, bands at 5 k-points, spin-polarised): 74 s on 16 vCPUs (AMD EPYC)."]}}